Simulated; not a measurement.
{"material": "amorphous Zr₀.₇Si₀.₃O₁.₇₁N₀.₁₉ on GaN", "family": "amorphous insulators on GaN and silicon carbide", "design": {"channel": "GaN", "host": "Zr", "guest": "Si", "share": 0.3, "nitrogen": 0.1}, "what": "band alignment of amorphous Zr₀.₇Si₀.₃O₁.₇₁N₀.₁₉ on GaN(0001)", "method": "The line-up is the mean of 10 stacks in r²SCAN, and the insulator's edges are the median of 6 vibrating cells in dielectric-dependent PBE0. All were quenched with the learned potential PET-MAD. The channel's edges are HSE06's, with spin–orbit coupling. The code is our DFT code, but for the channel's lattice and spin–orbit shift and the permittivity, which are VASP's. The interfaces are abrupt, with no interlayer. A stack has a gap if r²SCAN gives it over 0.3 eV at its one k-point. The others are averaged in, and the barriers are unsound if they are the majority. The optical permittivity is from r²SCAN in VASP.", "check_against_measurements": {"summary": "Barriers for holes were compared with 18 photoemission values from three groups, mostly of simple oxides on GaN. A change of insulator within one group's values was 0.63 eV off, against 1.03 eV for predicting no change, but among the metal oxides alone it was hardly better than predicting no change. Barriers for electrons failed the same check (1.6 eV off, no better than no change), and oxynitrides, the interface's own dipole and the other properties are unchecked.", "properties": {"barrier for holes": {"bar": "missed, with an error in a change of 0.63 eV, where 0.5 was allowed and predicting no change gives 1.03", "least_change_taken_as_resolved": "0.65 eV"}}, "failed": {"barrier for electrons": "an error in a change of 1.63 eV, against a bar of 0.50 and 1.60 for predicting no change"}}, "known_limit": "Against 12 measured cases on GaN and SiC, ten of this method's conduction edges were within about 0.8 eV, as often high as low. MgO's was about 3 eV too low, and that of an oxide of Al and Ti 1.5 eV too high. So a change in the barrier for electrons between insulators was no better than predicting none.", "caveats": ["By our own rule, a cell is partly crystallised if its cations' strongest Bragg peak is over half a perfect crystal's. Glassy ones have 0.15 to 0.4 of it, and some lie between.", "The hybrid's gaps of these glasses can miss those of real films by about 2 eV either way. Silica's is 9.9 eV against a measured 8.9 (Afanas'ev and Stesmans, 2000), and MgO's barriers on GaN are 2.3 eV for holes and 0.1 for electrons, against a measured 1.2 and 2.8 (Supardan and colleagues, 2019)."], "against_photoemission": "This very pair wasn't compared. In the check's ZrO₂ on GaN, the insulator's conduction edge over the channel's valence edge is 0.32 eV below one group's measured value, and the barrier for holes is 0.75 eV above one group's measured value. Nitrogen moves the valence edge, and this design may miss by another amount.", "percent_of_stacks_with_a_gap": 100.0, "channel_gap_ev": 3.154, "values": {"electron_barrier_ev": 1.897, "hole_barrier_ev": 0.631, "insulator_gap_ev": 5.682, "density_g_cm3": 4.301, "optical_permittivity": 3.84}, "standard_errors_of_sampling": {"electron_barrier_ev": 0.157, "hole_barrier_ev": 0.134, "insulator_gap_ev": 0.09, "density_g_cm3": 0.058, "optical_permittivity": 0.063}, "partly_crystallised_but_counted_with_the_rest": {"stacks": "0 of 10", "cells_of_the_glass": "0 of 6"}, "definitions": "The barrier for holes is the channel's valence edge less the insulator's, and that for electrons is the insulator's conduction edge less the channel's. By our own rule, the glass's valence edge passes over one filled level for every 20 anions, which in oxides usually puts it 0.2 to 0.7 eV under the highest, and with nitrogen can put it further. Its conduction edge passes over up to as many empty levels that are spread over fewer than ten atoms.", "run_times": ["r²SCAN and HSE06 on the channel's crystal in our DFT code (4 atoms): 11 s on 16 vCPUs (Intel Xeon).", "melt, quench and vibrations of the glass with PET-MAD, 6 runs (105 atoms): 953 to 1,936 s each on 4 vCPUs (AMD EPYC, Intel Xeon).", "r²SCAN relaxation of the glass in our DFT code, 6 runs (105 atoms): 197 to 907 s each on 16 vCPUs (AMD EPYC, Intel Xeon).", "levels of the glass in our DFT code, once with HSE06 and twice with dielectric-dependent PBE0, 6 runs (105 atoms): 199 to 550 s each on 16 vCPUs (AMD EPYC, Intel Xeon).", "melt and quench of the insulator on the channel with PET-MAD, 10 runs (284 atoms): 659 to 1,683 s each on 16 vCPUs (AMD EPYC, Intel Xeon).", "r²SCAN relaxation of the stack in our DFT code, 10 runs (374 atoms): 329 to 1,297 s each on 16 vCPUs (Intel Xeon)."]}